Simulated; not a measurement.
{"formula": "Sr5ZrTi4O15", "space_group": "Cmmm", "property": "orbital make-up of the electronic states", "method": {"name": "r²SCAN, with Löwdin's projections of the states", "program": "our DFT code", "known_error": "In our tests on 61 crystals, our DFT code and VASP agreed within 0.05 eV on a centre and 1 point on a share nine times in ten, but another choice of orbitals often changes a share by 10 to 60% of itself, and typically moves a centre by 0.1 eV, or by 0.3 for an early metal's d and 0.7 for a metal's p."}, "notes": ["Our DFT code projects the states on free atoms' orbitals, made orthogonal by Löwdin's method, and our own script averages over energy, so counts and shares are approximate.", "A shell's centre is the mean energy of the middle 80% of its filled states, over all its element's atoms, and its marks are the means around their 10% and 90% points. Its count includes its share of the bonds, so a formally empty shell has one too.", "What a shell has below the lowest energy that is counted, as in the 2s bands of N, O and F, is left out, so its count can be short.", "Energies are from the valence-band top, and states are counted down to −12 eV. A shell may have gaps between its marks, so its centre is a mean and needn't be a level. Weight in a distant band can pull a mark far out, and the centre too.", "The shares of the highest filled and the lowest empty state are means over any states that are degenerate with them. Those within 0.3 eV can differ, since a flatter band nearby can outweigh that state.", "The rest of the states lies in shells that aren't named, such as most elements' outer s, or in no orbital, as between the atoms. Most metals' empty p shells aren't projected on, so their neighbours' counts and shares take in part of that weight.", "The empty d shell of Sr is projected on for the shares, and not for the counts.", "The d shell of Sr is wide enough to take in part of the neighbours' states, so its weight in the filled states can be too high.", "The remaining notes are on the crystal's structure and ground state.", "The gap in r²SCAN is typically 20 to 30% too narrow, by our tests."], "caution": "The crystal's structure or ground state is in some doubt; see the notes after the results.", "structure": {"cell": {"a": 5.585, "b": 27.942, "c": 3.973}, "sites": [["Sr", "2a", 0, 0, 0], ["Sr", "4i", 0, 0.2008, 0], ["Sr", "4i", 0, 0.3952, 0], ["Zr", "2c", 0.5, 0, 0.5], ["Ti", "4j", 0, 0.1025, 0.5], ["Ti", "4j", 0, 0.2989, 0.5], ["O", "2b", 0.5, 0, 0], ["O", "4f", 0.25, 0.25, 0.5], ["O", "4i", 0, 0.104, 0], ["O", "4i", 0, 0.299, 0], ["O", "8q", 0.2395, 0.0528, 0.5], ["O", "8q", 0.247, 0.3484, 0.5]], "relaxed_in": "r²SCAN", "starting_structure": "a calculated one from the Materials Project"}, "values": {"filled_shells": {"Zr 4d": {"electrons_per_atom": 1.8, "centre_eV": -3.54, "lower_mark_eV": -4.5, "upper_mark_eV": -1.9}, "Ti 3d": {"electrons_per_atom": 2.0, "centre_eV": -3.31, "lower_mark_eV": -4.2, "upper_mark_eV": -1.8}, "O 2p": {"electrons_per_atom": 5.1, "centre_eV": -2.24, "lower_mark_eV": -4.0, "upper_mark_eV": -0.6}}, "shares_within_0.3_eV_of_the_valence_band_top_percent": {"O 2p": 97, "Sr 4d": 2, "the rest": 1}, "shares_within_0.3_eV_of_the_conduction_band_bottom_percent": {"Ti 3d": 90, "O 2p": 4, "Zr 4d": 3, "Sr 4d": 3}, "shares_of_the_highest_filled_state_percent": {"O 2p": 99, "the rest": 1}, "shares_of_the_lowest_empty_state_percent": {"Ti 3d": 89, "Sr 4d": 5, "Zr 4d": 4, "O 2p": 2}}, "ground_state": {"method": "r²SCAN", "program": "our DFT code", "energy_above_hull_meV_per_atom": 22, "magnetic_order": "none"}, "notes_on_the_results": {"notes": ["The remaining notes are on the crystal's structure and ground state.", "Another structure of this formula, one from the Materials Project in space group R-3m, lies 7 meV per atom below the crystal."]}, "run_times": {"this_property": ["Our DFT code, r²SCAN single point with density of states, 2 runs (25 atoms, 175 k-points, 1,400-point k-mesh for the density of states): 53 to 71 s each on 16 vCPUs (AMD EPYC).", "Of these, the runs added for the analysis of the shells (methods run: r²SCAN) used 14 vCPU-minutes.", "Of these, the runs added for the analysis of the band edges (methods run: r²SCAN) used 19 vCPU-minutes.", "A calculation may also rest on runs that weren't added for it."]}}